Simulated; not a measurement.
{"formula": "GdPdBi", "space_group": "F-43m", "property": "relaxed structure and ground state", "method": {"name": "rVV10", "program": "VASP 6.6.1", "in_general": "The crystal is relaxed with density functional theory in VASP, a plane-wave PAW code, using rVV10, a nonlocal van der Waals functional, with spin. DFT starts from a learned potential's guess (PET-MAD or PET-OMat) where that lies near the starting structure, and from the starting structure too where the guess goes far. A few collinear magnetic orders are tried wherever a moment survives, and the relaxation keeps the starting symmetry unless such an order lowers it. All this is at 0 K, for perfectly ordered crystals, without zero-point energy, spin–orbit coupling or a Hubbard U. VASP gives the energies, forces and stresses, and our own optimiser moves the atoms and the cell, with the stress corrected for the finite cutoff."}, "caution": "Some of these results are doubtful; see the notes after them.", "values": {"volume_Å3_per_atom": 26.55, "density_g_per_cm3": 9.85, "formation_energy_eV_per_atom": -0.894, "band_gap_eV": 0.0, "magnetic_order": "antiferromagnetic", "net_spin_moment_μB_per_formula_unit": 0.0, "largest_atomic_spin_moment_μB": 6.95}, "structure": {"cell": {"a": 6.83}, "sites": [["Gd", "4a", 0, 0, 0], ["Pd", "4c", 0.25, 0.25, 0.25], ["Bi", "4b", 0.5, 0.5, 0.5]], "relaxed_in": "rVV10", "starting_structure": "a calculated one from the Materials Project", "before_relaxation": {"space_group": "F-43m", "cell": {"a": 6.736}, "sites": [["Gd", "4a", 0, 0, 0], ["Pd", "4c", 0.25, 0.25, 0.25], ["Bi", "4b", 0.5, 0.5, 0.5]]}}, "notes_on_the_results": {"notes": ["Relaxed GdPdBi: space group F-43m, 3 atoms in the primitive cell, 26.55 Å³ per atom, 9.85 g/cm³", "Neighbours: Gd has 4 Pd at 2.96 Å and 6 Bi at 3.42 Å. Pd has 4 Bi at 2.96 Å and 4 Gd at 2.96 Å. Bi has 4 Pd at 2.96 Å and 6 Gd at 3.42 Å.", "Formation energy: −0.894 eV per atom, from hcp Gd (space group P6_3/mmc, antiferromagnetic in rVV10, unlike the real metal), fcc Pd (space group Fm-3m, ferromagnetic in rVV10, unlike the real metal) and rhombohedral Bi (space group R-3m).", "Magnetism: undecided, since the lowest states are too close to rank with confidence. One has a net moment of 7.0 μB per formula unit, and the results here are for another, which is antiferromagnetic, with no net moment. Spins are opposed in half of the Gd–Gd pairs at 4.83 Å and in all at 6.83 Å. The spins form alternating (111) layers, 3.9 Å apart. The moments within atomic spheres, whose radii are about 0.4 of each atom's shortest bond and so grow with it, are Gd ±6.95 μB.", "This is the lowest state found from four collinear starts. On the structure relaxed from parallel spins, rougher runs with fewer k-points give the states these energies in meV per Gd, by the share of Gd–Gd pairs that are opposed: this order (half at 4.83 Å and all at 6.83 Å), −3.3; 2/3 at 4.83 Å and 1/3 at 6.83 Å, −1.3; 2/3 at 4.83 Å and none at 6.83 Å, −0.3; parallel, 0. With the full k-points, and relaxed only where that promised a gain, this state lies 4.0 meV per Gd below parallel spins. This order promised next to none, so its structure is the one to which the parallel start relaxed.", "Band gap (rVV10): none, or under 0.05 eV, as the valence and conduction bands touch or nearly do. The density of states at the Fermi level, averaged over about 0.1 eV, is 0.05 per eV per atom."]}, "run_times": {"this_calculation": ["VASP, rVV10 single point, 8 runs (spin-polarised): from 20 s (3 atoms, 4×4×4 k-mesh, light settings) to 5.4 min (12 atoms, 128 k-points, light settings) on 16 vCPUs, summing to 15 min.", "The learned potential PET-OMat, finite-difference Hessian to precondition DFT's relaxation, 2 runs (3 atoms): 7 to 8 s each on 4 vCPUs (AMD EPYC).", "VASP, rVV10 relaxation, 3 runs (3 atoms, spin-polarised, 3 steps): from 1.8 min (6×6×6 k-mesh) to 4.7 min (12×12×12 k-mesh) on 16 vCPUs, summing to 9.2 min.", "VASP, rVV10 single point with band energies (6 atoms, 864 k-points, bands at 383 k-points, spin-polarised): 14 min on 16 vCPUs (AMD EPYC).", "Together these used 10 vCPU-hours."]}}